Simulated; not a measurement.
{"series": "Core levels after adsorption of the monoaminosilanes on hydroxylated monoclinic ZrO₂(-111), with 4.5 bridging OH per nm²", "what_changes": "the amino group", "about": "These values are gathered from the members' own records, and the series may have further members that aren't given here. A pair of members is compared in the methods that have both. The methods disagree on it if two put it in opposite orders, each by more than any stated margin, and it's otherwise too close to tell if one is within that margin. Signs are counted likewise. A percentage is null where the mean size is within the margin. Agreement between methods doesn't show that they're right.", "quantities": [{"quantity": "Si 2p3/2 binding energy from the clean face's vacuum level, in eV", "methods_and_checks": ["Plane-wave PAW DFT in VASP 6.6.1, as the difference of total energies with and without a core hole, corrected on a surface for the hole's periodic images. Each functional takes the same structure, which r²SCAN+rVV10 in our DFT code relaxed, mostly from a learned potential's proposal. Each element's binding energies are tied to one measured line, so the functionals' agreement on their size shows little, and it's their changes between members that test them. The runs have a frozen core, and on our test molecules r²SCAN's 2p shifts of Al, Si, P and S were on average 6 to 7% larger than all-electron PySCF's, by up to 0.6 eV, and some metals' were off by as large a share or more. A small shift whose initial- and final-state parts nearly cancel can be off by a larger one. A member with unlike atoms of an element gives the sort that its note names. Unless the quantity names an element, that atom can be of another element from one member to the next, as the one that binds comes first. Outside metals each face has its own zero, its vacuum level, so a change of binding energy between faces includes that of their potentials, and spectra wouldn't show it as it stands. Members can differ in their site and coverage, and their own records have the known errors."], "members": [{"member": "SiH3(NiPr2)", "note": "2p3/2 of Si in SiH3(NiPr2), bonded to 3 H and N, and to 2 O of the surface; its sort is unchecked against measurements", "r²SCAN": 105.49, "HSE06": 105.56, "PBEsol": 105.37}, {"member": "SiH3(NSi2H6)", "note": "2p3/2 of Si in SiH3(NSi2H6), bonded to 3 H and N, and to 2 O of the surface; its sort is unchecked against measurements", "r²SCAN": 105.55, "HSE06": 105.62, "PBEsol": 105.44}], "agreement": {"margin": 0.1, "all methods": {"on_each_member's_sign": {"agree": 2, "disagree": 0}, "on_each_pair's_order": {"agree": 0, "disagree": 0, "too_close_to_tell": 1}}, "HSE06 against r²SCAN": {"on_each_member's_sign": {"agree": 2, "disagree": 0}, "on_each_pair's_order": {"agree": 0, "disagree": 0, "too_close_to_tell": 1}, "mean_difference": 0.07, "mean_absolute_difference_as_percent_of_the_mean_size": 0.1, "mean_absolute_difference_in_changes_between_members_as_percent_of_their_mean_size": null}, "PBEsol against r²SCAN": {"on_each_member's_sign": {"agree": 2, "disagree": 0}, "on_each_pair's_order": {"agree": 0, "disagree": 0, "too_close_to_tell": 1}, "mean_difference": -0.115, "mean_absolute_difference_as_percent_of_the_mean_size": 0.1, "mean_absolute_difference_in_changes_between_members_as_percent_of_their_mean_size": null}}}, {"quantity": "shift of the named atom's line from the free molecule's, in eV", "methods_and_checks": ["Plane-wave PAW DFT in VASP 6.6.1, as the difference of total energies with and without a core hole, corrected on a surface for the hole's periodic images. Each functional takes the same structure, which r²SCAN+rVV10 in our DFT code relaxed, mostly from a learned potential's proposal. Each element's binding energies are tied to one measured line, so the functionals' agreement on their size shows little, and it's their changes between members that test them. The runs have a frozen core, and on our test molecules r²SCAN's 2p shifts of Al, Si, P and S were on average 6 to 7% larger than all-electron PySCF's, by up to 0.6 eV, and some metals' were off by as large a share or more. A small shift whose initial- and final-state parts nearly cancel can be off by a larger one. A member with unlike atoms of an element gives the sort that its note names. Unless the quantity names an element, that atom can be of another element from one member to the next, as the one that binds comes first. Outside metals each face has its own zero, its vacuum level, so a change of binding energy between faces includes that of their potentials, and spectra wouldn't show it as it stands. Members can differ in their site and coverage, and their own records have the known errors."], "members": [{"member": "SiH3(NiPr2)", "note": "2p3/2 of Si in SiH3(NiPr2), bonded to 3 H and N, and to 2 O of the surface; counted from free SiH3(NiPr2)'s Si bonded to 3 H and N; its sort is unchecked against measurements", "r²SCAN": -0.93, "HSE06": -0.88, "PBEsol": -1.01}, {"member": "SiH3(NSi2H6)", "note": "2p3/2 of Si in SiH3(NSi2H6), bonded to 3 H and N, and to 2 O of the surface; counted from free SiH3(NSi2H6)'s Si bonded to 3 H and N; its sort is unchecked against measurements", "r²SCAN": -1.6, "HSE06": -1.53, "PBEsol": -1.66}], "agreement": {"margin": 0.1, "all methods": {"on_each_member's_sign": {"agree": 2, "disagree": 0}, "on_each_pair's_order": {"agree": 1, "disagree": 0}}, "HSE06 against r²SCAN": {"on_each_member's_sign": {"agree": 2, "disagree": 0}, "on_each_pair's_order": {"agree": 1, "disagree": 0}, "mean_difference": 0.06, "mean_absolute_difference_as_percent_of_the_mean_size": 4.7, "mean_absolute_difference_in_changes_between_members_as_percent_of_their_mean_size": 3.0}, "PBEsol against r²SCAN": {"on_each_member's_sign": {"agree": 2, "disagree": 0}, "on_each_pair's_order": {"agree": 1, "disagree": 0}, "mean_difference": -0.07, "mean_absolute_difference_as_percent_of_the_mean_size": 5.5, "mean_absolute_difference_in_changes_between_members_as_percent_of_their_mean_size": 3.0}}}, {"quantity": "N 1s binding energy from the clean face's vacuum level, in eV", "methods_and_checks": ["Plane-wave PAW DFT in VASP 6.6.1, as the difference of total energies with and without a core hole, corrected on a surface for the hole's periodic images. Each functional takes the same structure, which r²SCAN+rVV10 in our DFT code relaxed, mostly from a learned potential's proposal. Each element's binding energies are tied to one measured line, so the functionals' agreement on their size shows little, and it's their changes between members that test them. The runs have a frozen core, and on our test molecules r²SCAN's 2p shifts of Al, Si, P and S were on average 6 to 7% larger than all-electron PySCF's, by up to 0.6 eV, and some metals' were off by as large a share or more. A small shift whose initial- and final-state parts nearly cancel can be off by a larger one. A member with unlike atoms of an element gives the sort that its note names. Unless the quantity names an element, that atom can be of another element from one member to the next, as the one that binds comes first. Outside metals each face has its own zero, its vacuum level, so a change of binding energy between faces includes that of their potentials, and spectra wouldn't show it as it stands. Members can differ in their site and coverage, and their own records have the known errors."], "members": [{"member": "SiH3(NiPr2)", "note": "1s of N in SiH3(NiPr2), bonded to 2 C and Si; its sort is unchecked against measurements", "r²SCAN": 401.94, "HSE06": 402.0, "PBEsol": 402.12}, {"member": "SiH3(NSi2H6)", "note": "1s of N in SiH3(NSi2H6), bonded to 3 Si, and to Zr of the surface; its sort is unchecked against measurements", "r²SCAN": 402.05, "HSE06": 402.12, "PBEsol": 402.22}], "agreement": {"margin": 0.1, "all methods": {"on_each_member's_sign": {"agree": 2, "disagree": 0}, "on_each_pair's_order": {"agree": 0, "disagree": 0, "too_close_to_tell": 1}}, "HSE06 against r²SCAN": {"on_each_member's_sign": {"agree": 2, "disagree": 0}, "on_each_pair's_order": {"agree": 1, "disagree": 0}, "mean_difference": 0.065, "mean_absolute_difference_as_percent_of_the_mean_size": 0.0, "mean_absolute_difference_in_changes_between_members_as_percent_of_their_mean_size": 9.1}, "PBEsol against r²SCAN": {"on_each_member's_sign": {"agree": 2, "disagree": 0}, "on_each_pair's_order": {"agree": 0, "disagree": 0, "too_close_to_tell": 1}, "mean_difference": 0.175, "mean_absolute_difference_as_percent_of_the_mean_size": 0.0, "mean_absolute_difference_in_changes_between_members_as_percent_of_their_mean_size": 9.1}}}, {"quantity": "shift from the substrate's own line, of a surface atom that the species has changed, in eV", "methods_and_checks": ["Plane-wave PAW DFT in VASP 6.6.1, as the difference of total energies with and without a core hole, corrected on a surface for the hole's periodic images. Each functional takes the same structure, which r²SCAN+rVV10 in our DFT code relaxed, mostly from a learned potential's proposal. Each element's binding energies are tied to one measured line, so the functionals' agreement on their size shows little, and it's their changes between members that test them. The runs have a frozen core, and on our test molecules r²SCAN's 2p shifts of Al, Si, P and S were on average 6 to 7% larger than all-electron PySCF's, by up to 0.6 eV, and some metals' were off by as large a share or more. A small shift whose initial- and final-state parts nearly cancel can be off by a larger one. A member with unlike atoms of an element gives the sort that its note names. Unless the quantity names an element, that atom can be of another element from one member to the next, as the one that binds comes first. Outside metals each face has its own zero, its vacuum level, so a change of binding energy between faces includes that of their potentials, and spectra wouldn't show it as it stands. Members can differ in their site and coverage, and their own records have the known errors."], "members": [{"member": "SiH3(NiPr2)", "note": "1s of surface O bonded to 3 Zr, and to Si of the species; its sort is unchecked against measurements", "r²SCAN": 0.29, "HSE06": 0.33, "PBEsol": 0.28}, {"member": "SiH3(NSi2H6)", "note": "3d5/2 of surface Zr bonded to 6 O, and to N of the species; its sort is unchecked against measurements", "r²SCAN": -0.01, "HSE06": -0.01, "PBEsol": -0.01}], "agreement": {"margin": 0.1, "all methods": {"on_each_member's_sign": {"agree": 1, "disagree": 0, "too_close_to_tell": 1}, "on_each_pair's_order": {"agree": 1, "disagree": 0}}, "HSE06 against r²SCAN": {"on_each_member's_sign": {"agree": 1, "disagree": 0, "too_close_to_tell": 1}, "on_each_pair's_order": {"agree": 1, "disagree": 0}, "mean_difference": 0.02, "mean_absolute_difference_as_percent_of_the_mean_size": 13.3, "mean_absolute_difference_in_changes_between_members_as_percent_of_their_mean_size": 13.3}, "PBEsol against r²SCAN": {"on_each_member's_sign": {"agree": 1, "disagree": 0, "too_close_to_tell": 1}, "on_each_pair's_order": {"agree": 1, "disagree": 0}, "mean_difference": -0.005, "mean_absolute_difference_as_percent_of_the_mean_size": 3.3, "mean_absolute_difference_in_changes_between_members_as_percent_of_their_mean_size": 3.3}}}]}